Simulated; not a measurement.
{"title": "The residual resistivity of WSi2 (C11b) with B on sites of Si, 5.8 for each 100 of all its sites, which is 9% of its Si sites", "composition, at.%": {"W": 33.3, "Si": 60.8, "B": 5.8}, "the perfect crystal": "WSi2 (C11b), I4/mmm (139)", "series": ["The residual resistivity of WSi2 (C11b) with B on sites of Si", "The residual resistivity of WSi2 (C11b) with defects, about 6 for each 100 of all the crystal's sites", "The residual resistivity of silicides with B on sites of Si, about 6 for each 100 of all the crystal's sites"], "method": "The Kubo–Greenwood formula, summed by our own script on the levels and velocities of plane-wave PAW DFT in VASP 6.6.1, in r²SCAN, PBEsol and LDA, all on structures that PBEsol relaxed at 520 eV on 2×2×2 k-points. Each method has one self-consistent run on each cell, on 8 other inequivalent k-points, at 400 eV, with a Gaussian smearing of 0.1 eV and the PBE PAW datasets B, Si and W. The runs have no spin, and no moments were tried. A periodic cell conducts perfectly by itself, so each one's conductivity, as a mean over directions, was summed with an added scattering rate η of 0.1 to 0.5 eV (a Lorentzian's half width), and fitted to 1/(ρ + aη) + cη. The result is the cells' mean ρ, and the extrapolation is our own. The atoms are at rest, so it leaves out phonons, as well as grain boundaries, surfaces, spin–orbit coupling and localisation beyond the cell.", "structures found by": "Three supercells of different shapes each had 63 W and 126 Si sites. In each, 11 random Si atoms were replaced by B. Each cell was shaken and relaxed on the learned potential PET-MAD, and PBEsol then relaxed its atoms and its cell. The disorder is frozen in, and wasn't annealed. We didn't calculate whether the crystal would hold so much, or would hold it in this form, so a real film may instead have other defects, clusters or a second phase.", "our tests": "We compared about 680 of our results with about 3 defects for each 100 sites, in PBEsol, with the dilute limit by another method and program, which they needn't match exactly. In hosts with ample carriers, about 530 defects with no spin gave a median of 0.99 times that limit, with four fifths between 0.78 and 1.22 times, and all between 0.3 and 2.5. Another 70 weak scatterers, whose limit is under 5 µΩ·cm, gave 0.8 to 2.3 times, and 34 that were run with spin 0.2 to 1.9. In semimetals and other hosts with few carriers, 46 gave 0.1 to 3.3 times. That leaves out the cases that we call unresolved and ten whose guests lay in another place, and no larger amount was compared. The functionals share these errors, so their spread is no bound on them.", "lab check": "This method narrowly passed its lab check on crystals. r²SCAN (or PBEsol, for three with moments) was off by a factor of 1.32 on average, where our limit for passing is 1.35, against the measured residual resistivities of 21 crystals with 2 to 26% of vacancies or solutes. It gave 0.6 to 1.3 times the measured value, but 3.5 times for one nitride whose perfect crystal is unstable. It put in the right order all ten pairs that differ only in amount, and whose measured values differ by over 20%. None had interstitials or exchanged atoms, and none was of NiAl, TiN, Ru, Mo, Rh or Ir.", "doubts": ["Some of these results are doubtful; see the notes after them."], "results": {"r²SCAN": {"the residual resistivity, in µΩ·cm": 29.0, "the same from each cell alone, µΩ·cm": [47.0, 17.6, 22.5], "the same from η of 0.2 to 0.6 eV, µΩ·cm": 35.3, "the same for the perfect crystal, which should give zero, µΩ·cm": 1.3, "states at the Fermi level, per eV and atom": 0.26, "the perfect crystal's states there": 0.069}, "PBEsol": {"the residual resistivity, in µΩ·cm": 25.6, "the same from each cell alone, µΩ·cm": [40.9, 15.4, 20.4], "the same from η of 0.2 to 0.6 eV, µΩ·cm": 31.7, "the same for the perfect crystal, which should give zero, µΩ·cm": 1.2, "states at the Fermi level, per eV and atom": 0.27, "the perfect crystal's states there": 0.073}, "LDA": {"the residual resistivity, in µΩ·cm": 25.4, "the same from each cell alone, µΩ·cm": [40.8, 15.2, 20.1], "the same from η of 0.2 to 0.6 eV, µΩ·cm": 31.4, "the same for the perfect crystal, which should give zero, µΩ·cm": 1.2, "states at the Fermi level, per eV and atom": 0.27, "the perfect crystal's states there": 0.074}}, "the methods' range, as % of their mean": 14, "the resistivity over the number of defects for each 100 of all the sites, µΩ·cm": {"r²SCAN": 5.0, "PBEsol": 4.4, "LDA": 4.4}, "the relaxed cells, in PBEsol": {"density, g/cm³": 10.1, "the perfect crystal's density, g/cm³": 9.95, "swelling over the perfect crystal with as many sites, % by volume (unsure by 0.5 points or more)": -2.4, "the largest principal strain of any cell against the perfect crystal, at equal volumes, % (unsure by up to 2 points)": 0.7, "rms move of the atoms from their sites, Å": 0.06, "shortest and typical distance from an atom of the first element to the nearest of the second, Å": {"B–B": [2.05, 2.98], "B–W": [2.37, 2.46], "B–Si": [2.41, 2.45], "W–W": [3.02, 3.14], "W–Si": [2.48, 2.56], "Si–Si": [2.53, 2.58]}}, "the first cell": {"vectors, Å": [[-11.087, 4.754, 3.897], [6.337, 9.51, 7.799], [1.583, 7.911, -11.679]], "atoms, Å": [["B", -0.03, 6.34, -2.68], ["B", -3.18, 9.51, -5.06], ["B", -3.18, 12.62, -5.05], ["B", -1.58, 7.91, -1.25], ["B", -7.93, 11.06, -1.18], ["B", 1.58, 11.09, 1.21], ["B", -4.75, 17.41, -1.16], ["B", 1.6, 11.12, 8.98], ["B", 3.16, 12.69, 2.7], ["B", -3.14, 6.34, -2.69], ["B", -7.91, 7.95, -1.19], ["Si", 1.57, 7.91, -9.06], ["Si", 1.62, 7.84, -6.44], ["Si", -1.64, 11.02, -9.11], ["Si", -1.7, 11.07, -6.42], ["Si", -1.59, 4.93, -1.4], ["Si", -1.6, 4.75, 1.26], ["Si", -0.01, 6.32, -5.14], ["Si", 1.57, 11.07, -9.08], ["Si", 1.56, 11.06, -6.48], ["Si", 1.52, 4.82, -1.35], ["Si", 1.57, 4.76, 1.28], ["Si", -6.31, 12.64, -5.18], ["Si", -6.38, 12.6, -2.57], ["Si", -6.34, 6.34, 2.6], ["Si", -4.7, 14.19, -6.46], ["Si", -4.69, 7.88, -1.34], ["Si", -4.75, 7.93, 1.27], ["Si", -3.12, 9.43, -2.59], ["Si", -3.17, 12.65, -2.63], ["Si", -3.16, 6.34, 2.58], ["Si", -1.64, 14.19, -6.46], ["Si", -1.58, 7.93, 1.25], ["Si", -0.03, 9.47, -5.16], ["Si", -0.07, 9.41, -2.55], ["Si", -0.03, 12.64, -5.18], ["Si", -0.01, 12.64, -2.59], ["Si", -0.01, 6.34, 2.58], ["Si", -0.01, 6.33, 5.19], ["Si", 1.51, 7.86, -1.34], ["Si", 1.57, 7.93, 1.28], ["Si", 3.16, 9.48, -5.18], ["Si", 3.14, 9.49, -2.6], ["Si", 3.16, 12.65, -5.18], ["Si", 3.16, 12.65, -2.57], ["Si", 3.16, 6.34, 2.6], ["Si", 4.8, 14.19, -6.45], ["Si", -7.93, 11.08, 1.25], ["Si", -6.33, 15.82, -5.18], ["Si", -6.28, 15.87, -2.56], ["Si", -6.35, 9.5, 2.59], ["Si", -6.34, 9.5, 5.2], ["Si", -4.75, 11.05, -1.31], ["Si", -4.76, 11.07, 1.28], ["Si", -3.17, 15.82, -5.17], ["Si", -3.22, 15.88, -2.56], ["Si", -3.15, 9.5, 2.6], ["Si", -3.16, 9.5, 5.19], ["Si", -1.59, 11.07, -1.3], ["Si", -1.57, 11.08, 1.3], ["Si", 0.0, 15.83, -5.18], ["Si", 0.0, 15.84, -2.59], ["Si", 0.07, 9.57, 2.56], ["Si", 0.02, 9.53, 5.18], ["Si", 1.57, 11.07, -1.25], ["Si", 3.18, 15.83, -5.18], ["Si", 3.17, 15.84, -2.58], ["Si", 3.11, 9.58, 2.56], ["Si", 3.16, 9.52, 5.18], ["Si", 4.75, 11.09, -1.27], ["Si", 4.69, 11.15, 1.34], ["Si", 4.74, 7.93, 6.5], ["Si", 6.32, 15.84, -2.58], ["Si", -6.35, 12.68, 2.6], ["Si", -6.35, 12.7, 5.2], ["Si", -4.76, 14.24, -1.3], ["Si", -4.76, 14.25, 1.3], ["Si", -4.75, 17.42, 1.27], ["Si", -4.75, 11.1, 6.51], ["Si", -3.23, 18.95, -2.55], ["Si", -3.16, 12.68, 2.61], ["Si", -3.16, 12.69, 5.2], ["Si", -1.58, 14.26, -1.29], ["Si", -1.56, 14.26, 1.3], ["Si", -1.57, 17.43, -1.28], ["Si", -1.57, 17.43, 1.31], ["Si", -1.57, 11.1, 6.5], ["Si", -1.57, 11.1, 9.09], ["Si", 0.08, 12.64, 2.57], ["Si", 0.03, 12.7, 5.19], ["Si", 1.59, 14.25, -1.26], ["Si", 1.66, 14.2, 1.36], ["Si", 1.65, 17.48, -1.31], ["Si", 1.65, 17.48, 1.35], ["Si", 1.6, 11.11, 6.52], ["Si", 3.18, 12.7, 5.16], ["Si", 4.75, 14.25, -1.26], ["Si", 4.7, 14.21, 1.35], ["Si", 4.7, 17.47, -1.29], ["Si", -1.64, 7.95, -6.42], ["Si", 4.74, 11.13, 6.5], ["Si", -1.6, 1.59, 1.3], ["Si", 6.34, 12.7, 2.61], ["Si", -0.01, 3.2, -2.61], ["Si", -4.76, 14.29, 6.5], ["Si", -4.75, 14.28, 9.09], ["Si", -3.17, 15.85, 2.62], ["Si", -3.11, 15.91, 5.24], ["Si", -1.58, 20.58, -1.28], ["Si", -7.91, 11.07, -6.48], ["Si", -1.56, 14.27, 6.5], ["Si", -7.9, 4.75, 1.29], ["Si", 0.04, 15.84, 2.62], ["Si", -0.03, 15.91, 5.22], ["Si", -4.69, 11.03, -9.1], ["Si", -4.62, 11.08, -6.42], ["Si", -4.68, 4.83, -1.34], ["Si", -4.74, 4.77, 1.28], ["Si", -3.16, 6.34, -5.13], ["Si", -3.18, 19.01, 2.63], ["Si", -9.4, 9.51, -2.52], ["Si", -9.49, 6.35, 2.6], ["Si", -9.5, 6.34, 5.19], ["Si", -7.93, 7.94, 1.25], ["Si", -6.3, 9.5, -5.17], ["Si", -6.42, 9.49, -2.54], ["W", 6.33, 9.51, 7.8], ["W", -3.19, 3.16, 0.01], ["W", -1.6, 4.77, -3.88], ["W", -0.02, 6.33, -7.77], ["W", -0.01, 3.18, -0.01], ["W", -9.48, 9.52, -0.02], ["W", -6.33, 12.65, -7.78], ["W", -6.35, 6.36, -0.02], ["W", -4.71, 7.93, -3.89], ["W", -3.16, 9.49, -7.77], ["W", -4.75, 4.75, 3.88], ["W", -3.14, 6.37, -0.04], ["W", -1.59, 7.85, -3.81], ["W", -0.01, 9.49, -7.77], ["W", -0.02, 12.65, -7.79], ["W", -0.03, 6.36, -0.04], ["W", 1.57, 7.87, -3.89], ["W", -7.92, 14.24, -3.88], ["W", 3.16, 12.66, -7.78], ["W", 3.16, 6.34, 0.0], ["W", -7.92, 11.07, -3.89], ["W", -7.92, 7.92, 3.9], ["W", -6.37, 9.5, -0.04], ["W", -4.7, 11.06, -3.91], ["W", -4.75, 7.92, 3.89], ["W", -3.15, 9.49, -0.01], ["W", -1.63, 11.06, -3.91], ["W", -1.58, 7.92, 3.9], ["W", 0.0, 9.5, 0.0], ["W", 1.57, 11.07, -3.88], ["W", 1.59, 7.92, 3.9], ["W", 3.14, 9.52, 0.01], ["W", -6.32, 15.85, 0.0], ["W", 4.75, 7.93, 3.9], ["W", -6.36, 12.64, -0.01], ["W", -4.74, 14.22, -3.9], ["W", -6.34, 9.5, 7.79], ["W", -4.75, 11.09, 3.9], ["W", -3.17, 12.67, 0.01], ["W", -1.6, 14.23, -3.89], ["W", -1.58, 17.42, -3.88], ["W", -1.57, 11.1, 3.9], ["W", 0.02, 12.65, 0.02], ["W", 1.58, 14.25, -3.88], ["W", 0.03, 9.53, 7.81], ["W", 1.62, 11.13, 3.86], ["W", 3.14, 12.64, 0.05], ["W", 4.76, 14.23, -3.9], ["W", 3.15, 9.53, 7.81], ["W", 4.73, 11.13, 3.88], ["W", 6.33, 12.68, 0.02], ["W", -4.75, 14.27, 3.91], ["W", -3.19, 15.86, -0.01], ["W", -3.17, 12.68, 7.8], ["W", -1.57, 14.26, 3.9], ["W", 0.02, 15.84, 0.02], ["W", 0.03, 12.67, 7.81], ["W", 1.63, 14.27, 3.91], ["W", 3.17, 15.84, 0.02], ["W", -3.19, 18.99, 0.0], ["W", -3.15, 15.87, 7.79], ["W", -1.58, 17.43, 3.9], ["W", 0.02, 19.01, 0.02]]}, "notes_on_the_results": {"doubts": ["In r²SCAN, PBEsol and LDA the cells differ so much that the value is over 15% unsure.", "In r²SCAN, PBEsol and LDA a higher range of η moves the value by over 20%.", "The perfect crystal has few or slow carriers, which so few k-points sample poorly, so with few or weak defects the value may be off severalfold."]}, "run_times": ["relaxations with the learned potential PET-MAD, and not DFT, 4 runs (189 atoms): 33 to 39 s each on 4 vCPUs (AMD EPYC).", "PBEsol relaxation, in VASP, 4 runs (189 atoms): 356 to 1,657 s each on 32 vCPUs (AMD EPYC, Intel Xeon).", "r²SCAN single point with optical matrix elements, in VASP, 6 runs (189 atoms): 620 to 1,227 s each on 32 vCPUs (AMD EPYC, Intel Xeon).", "PBEsol single point with optical matrix elements, in VASP, 6 runs (189 atoms): 425 to 1,039 s each on 32 vCPUs (AMD EPYC, Intel Xeon).", "LDA single point with optical matrix elements, in VASP, 6 runs (189 atoms): 498 to 971 s each on 32 vCPUs (AMD EPYC, Intel Xeon)."]}